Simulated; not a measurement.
{"material": "amorphous Al₂₈Si₂₇K₂₅B₂₀ oxide", "nominal_atomic_percent": {"Al": 11.74, "B": 8.39, "K": 10.48, "O": 58.07, "Si": 11.32}, "how_its_cells_were_made": "The learned potential PET-MAD-S 1.6 cooled 6 melts of about 99 atoms (starting temperature 4200 to 4400 K) at 120 K/ps, with its pressure corrected to DFT's, to 45% of their starting temperature, and then to 300 K in a few ps. VASP, in r²SCAN+rVV10 without spin, then relaxed each glass's atoms and volume at 0 K. Springs kept the hot anions from pairing. So fast a quench leaves more disorder than a real glass has, and the composition may really crystallise or unmix.", "caution": "Some of these results are doubtful; see the notes after them.", "cells": 6, "density": {"method": "The volume that VASP's r²SCAN+rVV10 gave after the learned potential's quench.", "known_error": "It was 4% from the measured density (root mean square) in 45 oxide glasses and dense films.", "g_per_cm3": 2.33}, "thermal_conductivity": {"method": "Calculated by the harmonic theory of Allen and Feldman, in r²SCAN+rVV10 without spin, by our plane-wave PAW DFT code. That relaxed each cell's atoms again at its volume, to 0.003 eV/Å, and found its force constants by perturbation theory, at 500 eV and Γ. They were interpolated to 4×4×4 wavevectors, with the long-ranged forces of the Born charges. A mode's diffusivity sums its couplings to the others by the heat flux, and we gave that sum's delta function a Gaussian's standard deviation of 1.3 to 1.4 meV, which is four spacings of the lower half of the modes. The modes have Bose–Einstein statistics, and the structure is frozen at every temperature. Anharmonicity, the long free paths of sound waves, any electrons' heat and a film's interfaces are left out.", "known_error": "It usually reads low, and it failed its check on films. For about 55 bulk oxide glasses at room temperature, it gave a median 0.8 of the measured value, and 0.65 to 1.1 for eight in ten. About a quarter of those were measured as diffusivities, which we multiplied by our own heat capacities. For 19 oxide and nitride films the median was 0.8 too, but that range was 0.5 to 1.6, and it predicted the changes between one laboratory's films no better than assuming none. In–Zn and In–Ga–Zn oxides read 0.45 to 0.75, and no oxide of Hf or Zr could be checked. Other temperatures are nearly unchecked, and the cold values can be much lower still, as Si₃N₄'s was at 100 K.", "numerical_tests": "In tests on three to fourteen oxide cells each, other k-points, a higher cutoff or HSE06 moved the value at 300 K by under 2%. Twice the atoms moved Al₂O₃'s by 2%, and SiO₂'s by −1 ± 8%. VASP's force constants, with our own sum, agreed within 3% in two cells.", "at_300_k_w_per_m_k": 0.652, "its_standard_error_over_the_cells": 0.02, "by_cell_at_300_k_w_per_m_k": {"1": 0.673, "2": 0.574, "3": 0.664, "4": 0.603, "5": 0.697, "6": 0.7}, "thermal_diffusivity_at_300_k_mm2_per_s": 0.363, "by_temperature_w_per_m_k": {"100 K": 0.36, "150 K": 0.475, "200 K": 0.554, "250 K": 0.61, "300 K": 0.652, "400 K": 0.707, "500 K": 0.741, "600 K": 0.763}}, "minimum_thermal_conductivity": {"method": "Cahill and Pohl's formula, for comparison, with the speeds of sound from Voigt's averages of VASP's r²SCAN+rVV10 elastic constants. For those a learned potential proposed how the ions follow a strain.", "known_error": "For about 75 oxides and nitrides, the value at 300 K was a median 1.0 times the measured one, and 0.7 to 1.6 for eight in ten. Such cells' Young's moduli average about a fifth under the measured ones, so the speeds are probably a tenth low.", "longitudinal_and_transverse_speeds_km_per_s": [4.87, 2.78], "at_300_k_w_per_m_k": 0.88, "at_high_temperature_w_per_m_k": 0.97}, "thermodynamics": {"method": "Our harmonic sums over the same r²SCAN+rVV10 modes of our DFT code, at constant volume.", "known_error": "They weren't checked against measurements. They leave out anharmonicity, expansion, the glass transition and the configurational entropy.", "heat_capacity_j_per_g_k": {"100 K": 0.334, "150 K": 0.476, "200 K": 0.593, "250 K": 0.69, "300 K": 0.771, "400 K": 0.892, "500 K": 0.974, "600 K": 1.03}, "vibrational_entropy_at_300_k_j_per_k_and_mole_of_atoms": 17.5, "zero_point_energy_mev_per_atom": 94.9}, "vibrations": {"method": "Our sums over the same harmonic r²SCAN+rVV10 modes and Allen–Feldman diffusivities of our DFT code, with the cells pooled. A participation ratio is 1 where all atoms share a mode's energy equally.", "known_error": "They weren't checked against measurements. In four cells of various glasses, VASP's wavenumbers agreed within about 5 cm⁻¹ (root mean square). So small a cell describes the lowest band poorly, and overstates a localised mode's participation ratio.", "columns": ["per cent of the modes", "their mean diffusivity in mm²/s", "per cent of the conductivity at 300 K", "their mean participation ratio at Γ", "per cent of the infrared intensity at Γ, by the Born charges of every cell"], "by_wavenumber_per_cm": {"0 to 100": [10.4, 0.544, 24.1, 0.2, 0.8], "100 to 200": [15.8, 0.442, 29.0, 0.31, 1.8], "200 to 300": [11.6, 0.402, 17.9, 0.42, 1.8], "300 to 400": [10.3, 0.353, 12.5, 0.39, 3.8], "400 to 500": [8.9, 0.257, 6.8, 0.38, 6.4], "500 to 600": [6.5, 0.196, 3.2, 0.28, 4.5], "600 to 700": [6.9, 0.203, 2.9, 0.28, 6.6], "700 to 800": [7.5, 0.15, 1.9, 0.22, 8.6], "800 to 900": [4.0, 0.069, 0.4, 0.11, 6.7], "900 to 1000": [4.8, 0.102, 0.5, 0.1, 14.8], "1000 to 1100": [5.7, 0.139, 0.6, 0.12, 15.6], "1100 to 1200": [3.1, 0.137, 0.2, 0.08, 7.8], "1200 to 1300": [1.3, 0.081, 0.0, 0.04, 5.1], "1300 to 1400": [1.4, 0.092, 0.0, 0.04, 6.4], "1400 to 1500": [1.2, 0.097, 0.0, 0.04, 6.5], "1500 to 1600": [0.4, 0.053, 0.0, 0.02, 1.6], "1600 to 1700": [0.1, 0.002, 0.0, 0.03, 0.0], "1900 to 2000": [0.1, 0.007, 0.0, 0.02, 0.2], "2000 to 2100": [0.2, 0.016, 0.0, 0.02, 0.8]}}, "dielectric_response": {"method": "Perturbation theory in r²SCAN+rVV10 by our DFT code, on a shifted 2×2×2 mesh, with the ions' part from the harmonic modes at Γ. One soft mode can dominate that part in a cell, so these are medians over every cell.", "known_error": "These weren't themselves checked against measurements. In 356 oxide cells both constants were a median 2% above those of a method in VASP, whose static constant erred by about 25% against measured oxides. That one was 1.6 to 1.8 times too high for five of nine films with much La or Zr, and only 0.4 to 0.6 of the four highest measured constants, those of Nb₂O₅, SrTa₂O₆, LaLuO₃ and a bismuth borate.", "electronic_dielectric_constant": 2.26, "static_dielectric_constant": 6.16, "mean_born_charges_e": {"Al": 2.58, "B": 2.01, "K": 1.18, "O": -1.61, "Si": 3.0}}, "notes_on_the_results": {"caution": ["In these cells, as last relaxed in r²SCAN+rVV10 by our DFT code, boron has only two neighbours within 2 Å at 4 of 50 sites. The learned potential's fast quench often leaves such atoms, which a real glass needn't have. In r²SCAN+rVV10, cells with them typically have a harmonic mode at 1,800 to 2,100 cm⁻¹, which cells without them lack."]}, "run_times": ["r²SCAN+rVV10 relaxation, perturbation theory with a field and Allen–Feldman sums in our DFT code, 6 runs (98 to 102 atoms): 398 to 510 s each on 16 vCPUs (AMD EPYC)."]}